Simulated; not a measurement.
{"formula": "HfTiO4", "space_group": "I4_1/a", "property": "point defect", "of": {"defect": "O vacancy"}, "method": {"name": "DD-RSH-CAM supercell at one k-point, with the atoms held where r²SCAN left them after a search in PBEsol, and corrected for its size", "program": "Our DFT code for the hybrid's energies, with VASP 6.6.1 for the search and the defect's orbitals, our DFT code for the band gap and the permittivities, and pydefect 0.10.1 for the correction", "known_error": "Seven anion vacancies' levels were 0.2 eV from measured ones on average. Those checks against measurement, and any on this hybrid's levels in the notes, took its energies from VASP, and weren't repeated with our DFT code's, which are used here."}, "notes": ["Charges from +2 to 0 were calculated, in a supercell of 96 atoms whose images lie 9.9 Å apart. There, at one mean-value k-point, away from Γ, VASP relaxed six defect structures with PBEsol, and then, with r²SCAN, the best at each charge that the defect held. A relaxation stops, often at its first step in the second functional, once it is predicted to gain under 4 meV more in the first or 8 meV in the second, and that gain is counted. One that runs out of steps may have up to 50 meV left. The size correction (after Kumagai and Oba) uses a static permittivity of 16 to 34 by axis.", "The remaining notes are on the crystal's structure and ground state.", "In a wide-gap oxide of Ti, V, Nb, Ta, Mo or W, the gap in r²SCAN is typically 0 to 15% below the measured edge of absorption, by our tests."], "caution": "Some of these results are doubtful; see the notes after them.", "values": {"host_band_gap_eV": 5.96, "stable_charges": [2, 1, 0], "further_charges_may_be_stable": true, "transition_levels": [{"charges": "+2/+1", "above_valence_band_eV": 4.06, "below_conduction_band_eV": 1.91}, {"charges": "+1/0", "above_valence_band_eV": 4.8, "below_conduction_band_eV": 1.16}]}, "structure": {"origin_choice": 2, "cell": {"a": 4.944, "c": 10.421}, "sites": [["Hf", "4a", 0, 0.25, 0.125], ["Ti", "4b", 0, 0.25, 0.625], ["O", "16f", 0.1862, 0.0172, 0.2885]], "relaxed_in": "r²SCAN", "starting_structure": "a calculated one from the Alexandria database"}, "ground_state": {"method": "r²SCAN", "program": "our DFT code", "energy_above_hull_meV_per_atom": 19, "magnetic_order": "none"}, "notes_on_the_results": {"notes": ["VASP then ran DD-RSH-CAM on three of the defect's structures and on the perfect cell, with the atoms held. Those are the states that were stable in r²SCAN or might become so, and the hybrid hasn't tested any other charge. The valence-band top is the perfect cell's highest level, moved by r²SCAN's step from its k-point to the true top, and the gap of 6.0 eV is DD-RSH-CAM's by our DFT code. These values leave out spin–orbit coupling, which hardly changes the ground state's gap. DD-RSH-CAM's share of exact exchange falls from 100% at short range to 19% at long range, which is the inverse of the crystal's electronic permittivity, and is half way between at 0.3 Å. Where a band edge is made of d levels whose shell isn't full, DD-RSH-CAM's gap can be far too wide: by 1 to 3 eV in the monoxides from MnO to NiO (Liu et al., 2020, J. Phys.: Condens. Matter 32, 015502). In our tests it is 0.7 eV too wide in TiO₂, whose shell is empty, and in LiCoO₂, whose cobalt has no moment, it is 6.5 eV where HSE06 gives 4.2. Our DFT code then ran each of VASP's DD-RSH-CAM supercells again, with its own PAW files, starting from VASP's spins, and sought no other spin. The hybrid's energies and forces, the potentials for its size corrections and the perfect cell's levels are all our DFT code's. VASP's runs give only the shapes and heights of the defect's orbitals, which decide whether a state counts, and the atoms' shares of the spin.", "As the Fermi level rises through the gap, the defect's charge goes from +2 to +1, then 0. (+2/+1) lies 4.06 eV above the valence-band top and 1.91 eV below the conduction-band bottom. (+1/0) lies 4.80 eV above the valence-band top and 1.16 eV below the conduction-band bottom. No negative state was found to be stable in the gap.", "Counting from the valence-band top, the study from r²SCAN's energies, in HSE06's gap of 5.0 eV, has (+2/+1) at 3.48 eV; (+1/0) at 3.85 eV. That puts (+2/+1) 1.49 eV and (+1/0) 1.12 eV below HSE06's conduction-band bottom.", "At a charge of +2, its nearest Ti (at first 1.85 Å away) moves about 0.55 Å outwards, and its nearest Hf (at first 2.13 Å away) moves about 0.1 Å outwards. At a charge of +1, with one unpaired electron and 90% of the atoms' spin on one Ti, its nearest Ti (at first 1.85 Å away) moves about 0.1 Å inwards, and its nearest Hf (at first 2.13 Å away) moves about 0.25 Å outwards. At a charge of 0, its nearest Ti (at first 1.85 Å away) moves about 0.15 Å inwards, and its nearest Hf (at first 2.13 Å away) moves about 0.1 Å outwards.", "At a charge of +1, DD-RSH-CAM leaves a force of 0.9 eV/Å, net of any in the perfect cell, on an atom, so that state might gain up to some tenths of an eV by relaxing.", "No run was made at a negative charge, since the search stops where PBEsol shows no level of the defect's own for more electrons, so such a state isn't ruled out."]}, "run_times": {"this_property": ["Our DFT code, r²SCAN DFPT permittivity and Born charges with their ground state (12 atoms, 75 k-points, further k-points of its own for the field's response): 7 s on 16 vCPUs (AMD EPYC).", "Our DFT code, RPA@r²SCAN dielectric matrix at one q-point with its ground state (12 atoms, 9 k-points, 1,143 empty bands, 150 eV screening cutoff): 20 s on 16 vCPUs (AMD EPYC).", "Our DFT code, DD-RSH-CAM single point (12 atoms, 4×4×4 k-mesh): 26 s on 16 vCPUs (AMD EPYC).", "Our DFT code, DD-RSH-CAM's screened stand-in single point with band energies (12 atoms, 4×4×4 k-mesh, bands at 3 k-points): 47 s on 16 vCPUs (AMD EPYC).", "Our DFT code, r²SCAN single point (12 atoms, 75 k-points): 7 s on 4 vCPUs (Intel Xeon).", "Our DFT code, HSE06 single point with band energies (12 atoms, 4×4×4 k-mesh, bands at 3 k-points): 39 s on 16 vCPUs (AMD EPYC).", "Our DFT code, r²SCAN single point with band energies (12 atoms, 147 k-points, bands at 4 k-points): 9 s on 4 vCPUs (AMD EPYC).", "Our DFT code, r²SCAN DFPT Γ-point phonons, permittivity and Born charges with their ground state (12 atoms, 75 k-points, further k-points of its own for the field's response): 19 s on 16 vCPUs (AMD EPYC).", "pydefect, finite-size charge corrections, 10 runs: 2 to 4 s each on 4 vCPUs, summing to 27 s.", "Our DFT code, DD-RSH-CAM single point of a supercell, 4 runs (1 k-point): from 4.7 min (95 atoms) to 28 min (95 atoms, spin-polarised) on 4 vCPUs (Intel Xeon), summing to 53 min.", "Its runs, timed or not, include those on the perfect crystal, and the semilocal search for the defect's structures."]}}